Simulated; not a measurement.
{"formula": "Sr3Sn2S7", "space_group": "Pbam", "property": "relaxed structure and formation energy", "method": {"name": "r²SCAN", "program": "dft", "known_error": "On compounds other than oxides and halides in our tests, it missed measured formation enthalpies by 0.06 eV per atom and volumes by 1.6% on average. Its competing phases and elements may have used any of our builds. Put on one zero, their energies agreed within 0.13 meV per atom in nine of ten, but about one magnetic run in fifty ended in another state."}, "notes": ["A learned potential took the relaxation's first steps, and DFT finished it. No distortion of lower symmetry was looked for, except any that an order of spins or orbitals brings, so the crystal may be unstable against one.", "The values with spin–orbit coupling rest on a further run, with no atom moved. All the others leave it out.", "The hull is built from a list of measured and predicted phases of these elements, in the same method. Most of those were relaxed by a learned potential and then loosely by DFT, which in a few left the potential's cell as it was.", "A label such as Sr1 counts that element's sites, in the structure's order.", "Our list of phases has no other structure of this formula, so none was compared.", "The relaxed crystal is itself among the listed phases, one from the Materials Project."], "values": {"formation_energy_eV_per_atom": -1.482, "energy_above_hull_meV_per_atom": 19, "cohesive_energy_eV_per_atom": 4.2, "band_gap_eV": 0.76, "gap_is_direct": false, "least_direct_gap_eV": 0.81, "density_g_per_cm3": 4.05, "volume_Å3_per_atom": 24.74, "magnetic_order": "none", "formation_energy_with_spin_orbit_eV_per_atom": -1.48, "band_gap_with_spin_orbit_eV": 0.76, "least_direct_gap_with_spin_orbit_eV": 0.8, "dimensions_of_bonding": 3, "is_polar": false, "nearest_neighbours_Å": {"Sn–S": 2.4, "Sr–S": 3.01}, "neighbours": {"Sr1": "8 S (4 at 3.17 and 4 at 3.22 Å) [SrS₈ cube]", "Sr2": "8 S at 3.01 to 3.32 Å", "Sn": "5 S (4 at 2.40 to 2.49 and 1 at 2.83 Å)", "S1": "2 Sn at 2.83 Å and 4 Sr at 3.10 Å", "S2": "2 Sn at 2.49 Å (107° apart) and 2 Sr at 3.10 and 3.32 Å", "S3 and S4": "1 Sn at 2.40 to 2.47 Å and 4 Sr at 3.01 to 3.22 Å"}, "lowest_mixture_of_other_formulas": [{"formula": "Sr2SnS4", "space_group": "Pnma", "share_of_atoms": 0.875, "formation_energy_eV_per_atom": -1.646, "structure_is_by_analogy": true}, {"formula": "SnS2", "space_group": "P-3m1", "share_of_atoms": 0.125, "formation_energy_eV_per_atom": -0.492, "structure_is_from": "the Materials Project"}], "energy_above_that_mixture_meV_per_atom": 19}, "measured": ["Measured on Sr3Sn2S7 (orthorhombic, Cmc21): density 4.31 g/cm³ (X-ray density).", "Measured on Sr3Sn2S7 (orthorhombic): density 4.31 g/cm³ (calculated from X-ray cell)."], "structure": {"cell": {"a": 11.525, "b": 12.855, "c": 4.008}, "sites": [["Sr", "2a", 0, 0, 0], ["Sr", "4g", 0.1151, 0.3482, 0], ["Sn", "4h", 0.2166, 0.6034, 0.5], ["S", "2d", 0, 0.5, 0.5], ["S", "4g", 0.1485, 0.7007, 0], ["S", "4h", 0.0843, 0.1752, 0.5], ["S", "4h", 0.2041, 0.9309, 0.5]], "relaxed_in": "r²SCAN", "before_relaxation": {"source": "a calculated one from the Materials Project", "space_group": "Pbam", "cell": {"a": 11.532, "b": 12.859, "c": 4.01}, "sites": [["Sr", "2a", 0, 0, 0], ["Sr", "4g", 0.1152, 0.349, 0], ["Sn", "4h", 0.2172, 0.604, 0.5], ["S", "2d", 0, 0.5, 0.5], ["S", "4g", 0.1486, 0.7006, 0], ["S", "4h", 0.0841, 0.1758, 0.5], ["S", "4h", 0.2039, 0.9314, 0.5]]}}, "notes_on_the_results": {"notes": ["Through its 8 S, Sr1 shares faces with 2 Sr, edges with 4 Sr and 4 Sn, and corners with 8 Sr. Through its 8 S, Sr2 shares faces with 2 Sr, edges with 3 Sr and 6 Sn, and corners with 8 Sr. Through its 5 S, Sn shares edges with 8 Sr, and corners with 3 Sn (Sn–S–Sn 107 to 180°).", "The formation energy is relative to fcc Sr (ferromagnetic in r²SCAN, unlike the real metal; the moments lower that metal by about 8 meV per Sr atom), grey Sn and orthorhombic S₈.", "The Sr₂SnS₄ in the mixture lies 16 meV per atom below a measured form, which is in space group Ama2 (COD 1536641).", "No moments survive from a start with parallel spins.", "The band gap is indirect, from the zone-boundary point k = (0.5, 0.5, 0.5) to Γ. The least direct gap lies at Γ. Here k is in the reciprocal axes of the conventional cell.", "At its size, the gap in r²SCAN is typically 20 to 40% too narrow, by our tests, and can be under half the real one."]}, "run_times": {"relaxation_and_ground_state": ["The learned potential PET-MAD, first guess at the structure, which DFT may not use (24 atoms): 18 s on 4 vCPUs (Intel Xeon).", "r²SCAN single point, 2 runs (24 atoms): 15 s (24 k-points) and 29 s (20 k-points, spin-polarised) on 4 vCPUs (AMD EPYC).", "r²SCAN single point (24 atoms, 84 k-points): 11 s on 16 vCPUs (AMD EPYC).", "r²SCAN relaxation (24 atoms, 32 k-points, 5 steps): 17 s on 16 vCPUs (AMD EPYC).", "r²SCAN single point with band energies, 3 runs (24 atoms, 40 k-points): from 10 s (bands at 10 k-points) to 36 s (bands at 78 k-points) on 16 vCPUs, summing to 63 s.", "r²SCAN+SOC single point with band energies (24 atoms, 24 k-points, bands at 12 k-points): 41 s on 16 vCPUs (AMD EPYC).", "Together these used 39 vCPU-minutes."]}}